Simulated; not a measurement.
{"formula": "NbO2", "space_group": "I4_1/a", "property": "a calculation that gave no result", "of": "the electronic and static permittivities, Born charges and optical vibrations at Γ", "method": {"name": "the dielectric response, starting from the crystal as relaxed in HSEsol", "program": "our DFT code", "in_general": "Perturbation theory gives the electronic permittivity and, except in most magnets, the Born charges. Where it can't take the ground state's functional, another stands in. Harmonic vibrations give the ions' part. Against measurements, r²SCAN's electronic permittivity was typically 5% off (HSE06's 2%), at worst 31% high or 66% low, and the top frequency 3%. Across 120 crystals, r²SCAN's static permittivity was typically 4% off below 20, and 21% above. Our DFT code gives the electrons' response and force constants. A repeat uses VASP. Our own scripts take slopes where runs give only forces or Berry phases, impose symmetry and sum rules, find the modes, and apply Gonze and Lee's formulas."}, "notes": ["Its times may leave out other runs that it had begun."], "structure": {"origin_choice": 2, "cell": {"a": 13.62, "c": 5.905}, "sites": [["Nb", "16f", 0.114, 0.1246, 0.4735], ["Nb", "16f", 0.1252, 0.385, 0.2209], ["O", "16f", 0.0129, 0.3743, -0.0073], ["O", "16f", 0.026, 0.3755, 0.502], ["O", "16f", 0.125, 0.0246, 0.7493], ["O", "16f", 0.1249, 0.013, 0.2557]], "relaxed_in": "HSEsol", "starting_structure": "a measured one from the Crystallography Open Database"}, "notes_on_the_results": {"notes": ["It was stopped before it finished."]}, "run_times": {"this_calculation": ["Our DFT code, HSEsol DFPT Γ-point phonons with their ground state (48 atoms, 3×3×3 k-mesh): 3.4 h on 32 vCPUs (Intel Xeon).", "Our DFT code, r²SCAN DFPT Γ-point phonons with their ground state, 2 runs (48 atoms): 24 min (3×3×3 k-mesh) and 1.8 h (81 k-points) on 16 vCPUs (AMD EPYC).", "Our DFT code, HSEsol single point (48 atoms, 24 k-points): 5.6 min on 16 vCPUs (AMD EPYC).", "Our DFT code, HSEsol DFPT permittivity and Born charges with their ground state, unfinished (48 atoms, 24 k-points): 10 h on 32 vCPUs (AMD EPYC).", "Together these used 465 vCPU-hours."]}}